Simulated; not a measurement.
{"formula": "Ti9SnO20", "space_group": "C2/m", "property": "band gap", "method": {"name": "HSE06, without phonons or spin–orbit coupling, but for the values that name the coupling", "program": "dft", "known_error": "In our tests on 25 oxides of early transition metals to which it gave 2 to 4 eV, HSE06 missed the measured gap, mostly an edge of absorption, by 0.4 eV on average, and was usually too wide."}, "notes": ["Whether the gap is direct is left open, since the calculated cell is nearly 5 copies of a smaller one, whose bands it folds together.", "The change that spin–orbit coupling makes to the gap is from HSE06 made self-consistent with it."], "values": {"band_gap_eV": 3.44, "gap_type": null, "least_direct_gap_eV": null, "band_gap_with_spin_orbit_eV": 3.44}, "structure": {"cell": {"a": 13.591, "b": 6.521, "c": 7.188, "beta": 94.26}, "sites": [["Ti", "2a", 0, 0, 0], ["Ti", "4i", 0.2007, 0, 0.189], ["Ti", "4i", 0.2067, 0, 0.6928], ["Ti", "4i", 0.4005, 0, 0.4037], ["Ti", "4i", 0.3999, 0, 0.906], ["Sn", "2c", 0, 0, 0.5], ["O", "4g", 0, 0.3058, 0], ["O", "4i", 0.0625, 0, 0.2503], ["O", "4i", 0.139, 0, 0.9441], ["O", "4i", 0.2603, 0, 0.4545], ["O", "4i", 0.3383, 0, 0.1401], ["O", "4i", 0.4611, 0, 0.6543], ["O", "8j", 0.1054, 0.201, 0.6063], ["O", "8j", 0.1989, 0.3051, 0.1995]], "relaxed_in": "r²SCAN", "starting_structure": "a calculated one from the Materials Project"}, "ground_state": {"method": "r²SCAN", "program": "dft", "energy_above_hull_meV_per_atom": 23, "band_gap_eV": 2.27, "band_gap_with_spin_orbit_eV": 2.27, "magnetic_order": "none"}, "run_times": {"this_property": ["HSE06 single point with band energies, 2 runs (30 atoms): 20 s (18 k-points, bands at 1 k-point) and 2.1 min (36 k-points, bands at 4 k-points) on 16 vCPUs (AMD EPYC).", "HSE06+SOC single point with band energies (30 atoms, 18 k-points, bands at 1 k-point): 1.8 min on 32 vCPUs (AMD EPYC).", "Together these used 97 vCPU-minutes."]}}